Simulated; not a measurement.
{"formula": "Na5Pr4Ge4O16F", "space_group": "I-4", "property": "electric field gradients and quadrupole couplings", "method": {"name": "r²SCAN", "program": "our DFT code", "known_error": "In our tests on 74 crystals, 83 quadrupole couplings of various elements lay typically 10% from the measured ones, and within 25% four times in five, though small ones can be far off."}, "notes": ["The gradients are for atoms at rest. Vzz is the tensor's principal value of largest size. A coupling is the size of eQVzz/h, for the isotope's tabulated quadrupole moment Q (Stone, IAEA, INDC(NDS)-0833, 2021). A site's number counts its element's sites in the structure's order.", "Any hyperfine field from the 4f moments of Pr is left out.", "The remaining notes are on the crystal's structure and ground state.", "Pr is calculated as trivalent, with its 4f electrons held in the core, so their moment and levels are left out. Its PAW file is pslibrary's, regenerated with an added f projector that was set by agreement with VASP.", "Pr's filled 4f level can really lie above the anions' bands, and narrow the gap greatly.", "The gap in r²SCAN is usually too narrow, unless a real 4f level lies inside it."], "caution": "Some of these results are doubtful; see the notes after them.", "structure": {"cell": {"a": 12.128, "c": 5.711}, "sites": [["Na", "2a", 0, 0, 0], ["Na", "8g", 0.0868, 0.3953, 0.4741], ["Pr", "8g", 0.116, 0.8177, 0.4743], ["Ge", "8g", 0.1018, 0.248, 0.9895], ["O", "8g", 0.0351, 0.2195, 0.7236], ["O", "8g", 0.0458, 0.1723, 0.2205], ["O", "8g", 0.1061, 0.3902, 0.0445], ["O", "8g", 0.2039, 0.7618, 0.0748], ["F", "2b", 0, 0, 0.5]], "relaxed_in": "r²SCAN", "starting_structure": "a calculated one from the Materials Project"}, "values": {"sites": {"Na1": {"Vzz_1e21_V_per_m2": 0.104, "asymmetry": 0.0, "Vzz_axis": "along c", "isotope": "23Na", "quadrupole_coupling_size_MHz": 0.261, "highest_NQR_line_MHz": 0.13}, "Na2": {"Vzz_1e21_V_per_m2": 0.77, "asymmetry": 0.82, "Vzz_axis": "at 69° to its shortest bond (to O)", "isotope": "23Na", "quadrupole_coupling_size_MHz": 1.94, "highest_NQR_line_MHz": 1.08}, "Pr": {"Vzz_1e21_V_per_m2": null}, "Ge": {"Vzz_1e21_V_per_m2": 3.54, "asymmetry": 0.26, "isotope": "73Ge", "quadrupole_coupling_size_MHz": 16.8, "highest_NQR_line_MHz": 2.78}, "O1": {"Vzz_1e21_V_per_m2": 7.55, "asymmetry": 0.13, "isotope": "17O", "quadrupole_coupling_size_MHz": 4.68, "highest_NQR_line_MHz": 1.4}, "O2": {"Vzz_1e21_V_per_m2": 7.91, "asymmetry": 0.09, "isotope": "17O", "quadrupole_coupling_size_MHz": 4.89, "highest_NQR_line_MHz": 1.47}, "O3": {"Vzz_1e21_V_per_m2": 8.36, "asymmetry": 0.26, "isotope": "17O", "quadrupole_coupling_size_MHz": 5.18, "highest_NQR_line_MHz": 1.53}, "O4": {"Vzz_1e21_V_per_m2": 7.96, "asymmetry": 0.2, "isotope": "17O", "quadrupole_coupling_size_MHz": 4.93, "highest_NQR_line_MHz": 1.47}, "F": {"Vzz_1e21_V_per_m2": -3.78, "asymmetry": 0.0}}}, "ground_state": {"method": "r²SCAN", "program": "our DFT code", "energy_above_hull_meV_per_atom": 3, "magnetic_order_without_4f_moments": "none"}, "notes_on_the_results": {"notes": ["In 10²¹ V/m², Vzz comes out as −11.4 (asymmetry 0.40) at Pr. That isn't given as a value, since the 4f electrons are frozen as a round shell, which leaves out their own gradient.", "Where the asymmetry is near 1, Vzz's sign and axis say little."]}, "run_times": {"this_property": ["Our DFT code, r²SCAN single point with electric field gradients (30 atoms, 81 k-points): 12 s on 16 vCPUs (AMD EPYC)."]}}